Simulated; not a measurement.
{"formula": "Hf3VTe8", "space_group": "R-3m", "property": "relaxed structure and formation energy", "method": {"name": "r²SCAN+rVV10", "program": "dft", "known_error": "On layered crystals in our tests, it missed measured formation enthalpies by 0.08 eV per atom and volumes by 1.9% on average. Its competing phases and elements may have used any of our builds. Put on one zero, their energies agreed within 0.13 meV per atom in nine of ten, but about one magnetic run in fifty ended in another state."}, "notes": ["A learned potential took the relaxation's first steps, and DFT finished it. No distortion of lower symmetry was looked for, except any that an order of spins or orbitals brings, so the crystal may be unstable against one.", "The values with spin–orbit coupling rest on a further run, with no atom moved and the spins started along c. All the others leave it out.", "The hull is built from a list of measured and predicted phases of these elements, in the same method. Most of those were relaxed by a learned potential and then loosely by DFT, which in a few left the potential's cell as it was.", "In our tests the cohesive energies of 22 transition metals missed by 0.4 eV per atom on average, and a compound carries its elements' errors in proportion.", "The states at the Fermi level are averaged over about 0.1 eV.", "A label such as Te1 counts that element's sites, in the structure's order.", "The formation energy is relative to hcp Hf, bcc V and trigonal Te.", "Our list of phases has no other structure of this formula, so none was compared.", "r²SCAN+rVV10 can give a metal moments that are too large, or that the real one lacks, and can choose the wrong order."], "caution": "Some of these results are doubtful; see the notes after them.", "values": {"formation_energy_eV_per_atom": -0.82, "energy_above_hull_meV_per_atom": 52, "cohesive_energy_eV_per_atom": 4.57, "band_gap_eV": 0.0, "states_at_fermi_level_per_eV_per_atom": 0.38, "unenhanced_sommerfeld_coefficient_mJ_per_K2_per_mol_of_atoms": 0.9, "density_g_per_cm3": 7.29, "volume_Å3_per_atom": 30.52, "magnetic_order": "ferromagnetic", "kind_of_order_is_decided_in_this_method": false, "net_moment_μB_per_formula_unit": 1.82, "formation_energy_with_spin_orbit_eV_per_atom": -0.822, "band_gap_with_spin_orbit_eV": 0.0, "states_at_fermi_level_with_spin_orbit_per_eV_per_atom": 0.39, "dimensions_of_bonding": 2, "is_polar": false, "nearest_neighbours_Å": {"V–Te": 2.79, "Hf–Te": 2.86}, "neighbours": {"Hf": "6 Te (4 at 2.86 and 2 at 2.87 Å) [HfTe₆ octahedron, angles 85 to 95°]", "V": "6 Te at 2.79 Å [VTe₆ octahedron, angles 85 to 95°]", "Te1": "3 Hf at 2.87 Å", "Te2": "1 V at 2.79 Å and 2 Hf at 2.86 Å"}, "shortest_distances_of_other_pairs_Å": {"Hf–Hf": 3.88, "Hf–V": 3.88}, "lowest_mixture_of_other_formulas": [{"formula": "HfTe2", "space_group": "P-3m1", "share_of_atoms": 0.75, "formation_energy_eV_per_atom": -0.981, "structure_is_from": "the Materials Project"}, {"formula": "VTe2", "space_group": "Pa-3", "share_of_atoms": 0.25, "formation_energy_eV_per_atom": -0.547, "structure_is_by_analogy": true}], "energy_above_that_mixture_meV_per_atom": 52}, "structure": {"cell": {"a": 7.766, "c": 21.033}, "sites": [["Hf", "9d", 0.5, 0, 0.5], ["V", "3b", 0, 0, 0.5], ["Te", "6c", 0, 0, 0.2521], ["Te", "18h", 0.1623, 0.8377, 0.5828]], "relaxed_in": "r²SCAN+rVV10", "before_relaxation": {"source": "a calculated one from the Alexandria database", "space_group": "C2/m", "cell": {"a": 13.492, "b": 7.775, "c": 8.82, "beta": 121.47}, "sites": [["Hf", "2a", 0, 0, 0], ["Hf", "4e", 0.25, 0.25, 0], ["V", "2b", 0, 0.5, 0], ["Te", "4i", 0.249, 0, 0.2418], ["Te", "4i", 0.2592, 0, 0.7668], ["Te", "8j", 0.0012, 0.2579, 0.7668]]}}, "notes_on_the_results": {"notes": ["Another state ties with parallel spins, which are shown by convention.", "The crystal's relaxation began in space group C2/m with 12 atoms in the primitive cell, and ended within 0.03 Å of the higher symmetry of space group R-3m.", "Through its 6 Te, Hf shares edges with 4 Hf and 2 V. Through its 6 Te, V shares edges with 6 Hf.", "The strongest bonds, judged by their lengths, form layers, and the shortest contact between those is Te–Te at 4.10 Å.", "The magnetic order is undecided, since the lowest states are too close to rank with confidence."]}, "run_times": {"relaxation_and_ground_state": ["The learned potential PET-OMat, first guess at the structure, which DFT may not use (12 atoms): 12 s on 4 vCPUs (AMD EPYC).", "r²SCAN+rVV10 single point (12 atoms, 3×3×3 k-mesh, spin-polarised): 61 s on 4 vCPUs (Intel Xeon).", "r²SCAN+rVV10 single point, 14 runs (light settings): from 11 s (12 atoms, 128 k-points, spin-polarised) to 2.9 min (24 atoms, 64 k-points, spin-polarised) on 16 vCPUs, summing to 10 min.", "r²SCAN+rVV10 relaxation, 9 runs (spin-polarised): from 38 s (24 atoms, 64 k-points, 2 steps) to 8.9 min (48 atoms, 36 k-points, 7 steps) on 16 vCPUs, summing to 19 min.", "r²SCAN+rVV10 single point with band energies (12 atoms, 288 k-points, bands at 198 k-points, spin-polarised): 61 s on 16 vCPUs (AMD EPYC).", "r²SCAN+rVV10 single point with density of states (12 atoms, 60 k-points, 480-point k-mesh for the density of states, spin-polarised): 29 s on 16 vCPUs (AMD EPYC).", "r²SCAN+rVV10+SOC single point with density of states (12 atoms, 60 k-points, 480-point k-mesh for the density of states): 2.4 min on 16 vCPUs (Intel Xeon).", "Together these used 8.9 vCPU-hours."]}}